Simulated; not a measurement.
{"formula": "Zn7P10", "space_group": "Fdd2", "property": "lattice thermal conductivity", "of": {"temperature_K": 300}, "method": {"name": "the phonons' Boltzmann equation with three-phonon, four-phonon and isotope scattering, and wave-like tunnelling between branches, on forces from r²SCAN", "program": "The DFT code, phono3py 4.13 and FourPhonon 1.3, with our own scripts for the force constants", "known_error": "In our test of r²SCAN near 300 K on 44 crystals that are bonded in three dimensions, it lay typically 13% above single crystals' measured values and 50% above polycrystals', and one in ten was off by a factor of 2."}, "notes": ["The conductivity is a mean over directions, for the perfect lattice as it is at 0 K, whether or not that survives to this temperature.", "The force constants were fitted to the forces in 70 randomly displaced supercells, with Born charges found by perturbation theory with r²SCAN.", "The strongest bonds set the cubic forces' share, which says little of a loosely held atom.", "The carriers' medians are weighted by the heat that each mode carries, and that of the free path needn't be the product of the other two. These medians follow whichever modes still carry the heat, so more scattering can raise them.", "Branches are counted from the lowest at each wavevector.", "The phonons' mesh has 180 wavevectors, and a listed mode's share of the heat is that of all its equivalent wavevectors together. The modes nearest Γ also stand for the longer waves that the mesh misses, so their shares, and those of the lowest frequencies, depend on the mesh. The four-phonon rates are sampled at random, so the lifetime and share of a mode that is scattered mostly that way can be far off.", "Tunnelling between branches is in the conductivity, and is left out of the shares of the heat and of the medians.", "An element's sites are numbered in the order in which the structure lists them.", "Wavevectors q are in the reciprocal axes of the conventional cell.", "The remaining notes are on the crystal's structure and ground state.", "The gap in r²SCAN is typically 20 to 30% too narrow, by our tests."], "caution": "Some of these results are doubtful; see the notes after them.", "values": {"conductivity_W_per_m_K": 0.95, "conductivity_by_axis_W_per_m_K": null, "isotopically_pure_conductivity_W_per_m_K": 0.95, "conductivity_in_100_nm_grains_W_per_m_K": 0.71, "frequency_below_which_heat_is_carried_in_100_nm_grains_cm-1": {"50%": 38, "90%": 158}, "percent_of_heat_by_the_lowest_three_branches_in_100_nm_grains": 57, "lattice_thermal_diffusivity_mm2_per_s": 0.47, "isochoric_heat_capacity_MJ_per_m3_K": 2.03, "heat_carriers": {"median_free_path_nm": 68, "median_speed_km_per_s": 3.2, "median_lifetime_ps": 15, "percent_of_heat_capacity_that_carries_half_the_heat": 0.12}, "frequency_below_which_heat_is_carried_cm-1": {"50%": 29, "90%": 138}, "percent_of_heat_by_frequency_cm-1": {"0 to 20": 25, "20 to 40": 43, "40 to 60": 5, "60 to 80": 7, "80 to 100": 5, "100 to 120": 2, "120 to 140": 4, "140 to 160": 3, "160 to 180": 2, "over 180": 4}, "percent_of_heat_by_branch": {"1": 29, "2": 19, "3": 23, "4": 1, "5": 4, "6": 1, "7 to 102": 23}, "modes_that_carry_the_most_heat": [{"branch": 1, "at": "q = (0, 1/3, 0)", "equivalent_wavevectors": 2, "frequency_cm-1": 14, "speed_km_per_s": 3.2, "lifetime_ps": 110, "percent_of_heat": 8.8}, {"branch": 1, "at": "q = (1/3, 1/3, 0)", "equivalent_wavevectors": 4, "frequency_cm-1": 23, "speed_km_per_s": 3.3, "lifetime_ps": 40, "percent_of_heat": 8.6}, {"branch": 3, "at": "q = (1/3, 1/3, 0)", "equivalent_wavevectors": 4, "frequency_cm-1": 38, "speed_km_per_s": 5.3, "lifetime_ps": 15, "percent_of_heat": 8.5}, {"branch": 2, "at": "q = (1/3, 0, 0)", "equivalent_wavevectors": 2, "frequency_cm-1": 19, "speed_km_per_s": 3.6, "lifetime_ps": 55, "percent_of_heat": 7.5}, {"branch": 3, "at": "q = (0, 1/3, 0)", "equivalent_wavevectors": 2, "frequency_cm-1": 25, "speed_km_per_s": 5.8, "lifetime_ps": 28, "percent_of_heat": 7.4}, {"branch": 3, "at": "q = (1/3, 0, 0)", "equivalent_wavevectors": 2, "frequency_cm-1": 30, "speed_km_per_s": 5.7, "lifetime_ps": 17, "percent_of_heat": 6.0}, {"branch": 1, "at": "q = (1/3, 0, 0)", "equivalent_wavevectors": 2, "frequency_cm-1": 16, "speed_km_per_s": 3.1, "lifetime_ps": 54, "percent_of_heat": 5.5}, {"branch": 2, "at": "q = (1/3, 1/3, 0)", "equivalent_wavevectors": 4, "frequency_cm-1": 25, "speed_km_per_s": 3.5, "lifetime_ps": 16, "percent_of_heat": 3.8}], "heat_capacity_weighted_anharmonic_linewidth_percent_of_frequency": 3.8, "that_linewidth_without_four_phonon_scattering_percent": 2.4, "cubic_forces_at_classical_thermal_displacements_percent_of_harmonic": 18, "four_phonon_percent_of_heat_carrying_phonons_scattering": 21, "tunnelling_percent_of_conductivity": 27}, "structure": {"cell": {"a": 21.507, "b": 26.074, "c": 4.36}, "sites": [["Zn", "8a", 0, 0, 0], ["Zn", "16b", 0.0002, 0.2019, 0.4709], ["Zn", "16b", 0.1117, 0.2896, 0.6666], ["Zn", "16b", 0.1204, 0.4226, 0.2698], ["P", "16b", 0.036, 0.1376, 0.821], ["P", "16b", 0.0416, 0.0611, 0.6375], ["P", "16b", 0.0439, 0.4402, 0.8615], ["P", "16b", 0.0497, 0.3696, 0.5967], ["P", "16b", 0.0798, 0.2482, 0.2149]], "relaxed_in": "r²SCAN", "starting_structure": "a calculated one from the Materials Cloud three-dimensional crystals database, as copied in the data set Massive Atomic Diversity"}, "ground_state": {"method": "r²SCAN", "program": "dft", "energy_above_hull_meV_per_atom": 71, "magnetic_order": "none"}, "notes_on_the_results": {"notes": ["The values by direction aren't settled, since the mesh of phonons is too coarse for them.", "The conductivity would be 29% higher without four-phonon scattering, and 3% higher in the relaxation-time approximation.", "Our own correction for the longest sound waves, which phono3py's mesh samples poorly, has taken 9% off the conductivity.", "The grains' walls are taken to scatter every phonon. The conductivity in grains includes 0.26 W/(m K) of tunnelling, which was calculated again with the walls' scattering added to the modes' widths.", "Tunnelling isn't calculated again for the mean values without four-phonon scattering and with one isotope of each element, but is held at 0.26 W/(m K).", "By the fitted force constants, the lowest optical mode at Γ is 48 cm⁻¹, with 93% of its kinetic energy on Zn (62% on Zn3 and 26% on Zn2); and the lowest mode of the waves that double the cell, at the zone-boundary point q = (0, 1, 0), is 38 cm⁻¹, moving the atoms mostly along a, with 74% of its kinetic energy on Zn (30% on Zn3 and 22% on Zn2) and 26% on P. Under 40 cm⁻¹ the fit can be off by tens of cm⁻¹, and can hide a weak instability. A mode can be low because its atoms are heavy, so these shares needn't show which atom is held most loosely.", "A separate calculation of its harmonic spectrum, by frozen waves, found no imaginary mode at its own wavevectors."]}, "run_times": {"this_property": ["Drawing of randomly displaced supercells: 3 s on 4 vCPUs (Intel Xeon).", "r²SCAN single point, 74 runs: from 11 s (102 atoms, 4 k-points) to 1.7 min (170 atoms, 12 k-points) on 16 vCPUs, summing to 38 min.", "r²SCAN DFPT permittivity and Born charges with their ground state (34 atoms, 36 k-points, 243-point k-mesh for the density and further k-points of its own for the field's response): 4.0 min on 16 vCPUs (AMD EPYC).", "phono3py and FourPhonon, phonon Boltzmann transport with three-phonon scattering and randomly sampled four-phonon processes, after a fit of force constants to given forces (34 atoms, 180 three-phonon q-points): 13 min on 16 vCPUs (AMD EPYC).", "Together these used 14 vCPU-hours."]}}